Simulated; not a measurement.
{"formula": "C8H14ClNO", "space_group": "P2_1", "property": "electric field gradients and quadrupole couplings", "method": {"name": "r²SCAN+rVV10", "program": "dft", "known_error": "In our tests on 74 crystals, 83 quadrupole couplings of various elements lay typically 10% from the measured ones, and within 25% four times in five, though small ones can be far off."}, "notes": ["The gradients are for atoms at rest. Vzz is the tensor's principal value of largest size. A coupling is the size of eQVzz/h, for the isotope's tabulated quadrupole moment Q (Stone, IAEA, INDC(NDS)-0833, 2021). A site's number counts its element's sites in the structure's order.", "Our tests had no ²H, and no ¹⁴N in a molecule. Where water or a CH₃, NH₃ or NH₄ group turns, a measured coupling is an average, and can be far smaller.", "The remaining notes are on the crystal's structure and ground state.", "In a crystal of molecules, the gap in r²SCAN+rVV10 was typically 35 to 45% narrower than by G₀W₀ in our tests."], "values": {"sites": {"C1": {"Vzz_1e21_V_per_m2": 0.92, "asymmetry": 0.25}, "C2": {"Vzz_1e21_V_per_m2": 2.8, "asymmetry": 0.22}, "C3": {"Vzz_1e21_V_per_m2": 2.55, "asymmetry": 0.32}, "C4": {"Vzz_1e21_V_per_m2": 2.9, "asymmetry": 0.08}, "C5": {"Vzz_1e21_V_per_m2": -3.05, "asymmetry": 0.74}, "C6": {"Vzz_1e21_V_per_m2": 2.92, "asymmetry": 0.26}, "C7": {"Vzz_1e21_V_per_m2": 2.35, "asymmetry": 0.25}, "C8": {"Vzz_1e21_V_per_m2": 0.7, "asymmetry": 0.55}, "H1": {"Vzz_1e21_V_per_m2": 2.74, "asymmetry": 0.04, "isotope": "2H", "quadrupole_coupling_size_MHz": 0.19, "highest_NQR_line_MHz": 0.144}, "H2": {"Vzz_1e21_V_per_m2": 2.88, "asymmetry": 0.06, "isotope": "2H", "quadrupole_coupling_size_MHz": 0.199, "highest_NQR_line_MHz": 0.153}, "H3": {"Vzz_1e21_V_per_m2": 3.68, "asymmetry": 0.13, "isotope": "2H", "quadrupole_coupling_size_MHz": 0.254, "highest_NQR_line_MHz": 0.199}, "H4": {"Vzz_1e21_V_per_m2": 2.72, "asymmetry": 0.03, "isotope": "2H", "quadrupole_coupling_size_MHz": 0.188, "highest_NQR_line_MHz": 0.143}, "H5": {"Vzz_1e21_V_per_m2": 2.81, "asymmetry": 0.04, "isotope": "2H", "quadrupole_coupling_size_MHz": 0.194, "highest_NQR_line_MHz": 0.147}, "H6": {"Vzz_1e21_V_per_m2": 3.62, "asymmetry": 0.13, "isotope": "2H", "quadrupole_coupling_size_MHz": 0.25, "highest_NQR_line_MHz": 0.196}, "H7": {"Vzz_1e21_V_per_m2": 2.89, "asymmetry": 0.07, "isotope": "2H", "quadrupole_coupling_size_MHz": 0.2, "highest_NQR_line_MHz": 0.154}, "H8": {"Vzz_1e21_V_per_m2": 1.98, "asymmetry": 0.01, "isotope": "2H", "quadrupole_coupling_size_MHz": 0.137, "highest_NQR_line_MHz": 0.103}, "H9": {"Vzz_1e21_V_per_m2": 2.57, "asymmetry": 0.04, "isotope": "2H", "quadrupole_coupling_size_MHz": 0.177, "highest_NQR_line_MHz": 0.135}, "H10": {"Vzz_1e21_V_per_m2": 2.8, "asymmetry": 0.03, "isotope": "2H", "quadrupole_coupling_size_MHz": 0.193, "highest_NQR_line_MHz": 0.147}, "H11": {"Vzz_1e21_V_per_m2": 2.8, "asymmetry": 0.03, "isotope": "2H", "quadrupole_coupling_size_MHz": 0.193, "highest_NQR_line_MHz": 0.146}, "H12": {"Vzz_1e21_V_per_m2": 2.61, "asymmetry": 0.05, "isotope": "2H", "quadrupole_coupling_size_MHz": 0.181, "highest_NQR_line_MHz": 0.138}, "H13": {"Vzz_1e21_V_per_m2": 2.8, "asymmetry": 0.09, "isotope": "2H", "quadrupole_coupling_size_MHz": 0.194, "highest_NQR_line_MHz": 0.15}, "H14": {"Vzz_1e21_V_per_m2": 2.78, "asymmetry": 0.02, "isotope": "2H", "quadrupole_coupling_size_MHz": 0.192, "highest_NQR_line_MHz": 0.145}, "O": {"Vzz_1e21_V_per_m2": -14.2, "asymmetry": 0.76, "isotope": "17O", "quadrupole_coupling_size_MHz": 8.79, "highest_NQR_line_MHz": 2.42}, "N": {"Vzz_1e21_V_per_m2": 2.59, "asymmetry": 0.49, "isotope": "14N", "quadrupole_coupling_size_MHz": 1.28, "highest_NQR_line_MHz": 1.12}, "Cl": {"Vzz_1e21_V_per_m2": -3.42, "asymmetry": 0.13, "Vzz_axis": "at 79° to the line to its nearest atom, an H", "isotope": "35Cl", "quadrupole_coupling_size_MHz": 6.76, "highest_NQR_line_MHz": 3.39}}}, "structure": {"cell": {"a": 7.409, "b": 7.228, "c": 8.697, "beta": 105.99}, "sites": [["C", "2a", 0.0531, 0, 0.3439], ["C", "2a", 0.0531, 0.5128, 0.4037], ["C", "2a", 0.094, 0.5281, 0.5697], ["C", "2a", 0.1889, 0.5423, 0.324], ["C", "2a", 0.2786, 0.5734, 0.6504], ["C", "2a", 0.3724, 0.5903, 0.4066], ["C", "2a", 0.416, 0.6053, 0.5726], ["C", "2a", 0.4839, 0.1238, 0.6824], ["H", "2a", -0.0059, 0.4061, 0.7577], ["H", "2a", 0.0891, 0.9783, 0.6642], ["H", "2a", 0.0216, 0.7909, 0.9774], ["H", "2a", 0.091, 0.1313, 0.2981], ["H", "2a", 0.1795, 0.9404, 0.4237], ["H", "2a", 0.1746, 0.9434, 0.9837], ["H", "2a", 0.1524, 0.531, 0.1949], ["H", "2a", 0.2494, 0.6777, 0.8698], ["H", "2a", 0.3139, 0.4561, 0.8755], ["H", "2a", 0.3571, 0.1881, 0.607], ["H", "2a", 0.4443, -0.0062, 0.7291], ["H", "2a", 0.4699, 0.6231, 0.8708], ["H", "2a", 0.4429, 0.1421, 0.3581], ["H", "2a", 0.4583, 0.7126, 0.214], ["O", "2a", 0.1519, 0.8099, 0.9771], ["N", "2a", 0.3308, 0.5832, 0.8246], ["Cl", "2a", 0.2594, 0.2258, 0.0092]], "relaxed_in": "r²SCAN+rVV10", "starting_structure": "a measured one from the Crystallography Open Database"}, "ground_state": {"method": "r²SCAN+rVV10", "program": "dft", "energy_above_hull_meV_per_atom": 94, "magnetic_order": "none"}, "notes_on_the_results": {"notes": ["Among the atoms of Cl, Vzz lies along 2 different directions.", "By Löwdin's projections, Cl's p orbital along the axis of Vzz holds 1.94 electrons, and the two across it 1.86 each on average. These counts move charge from anions to cations, so they compare only between sites with like neighbours, and to about 0.03 electron. In our tests an imbalance of under 0.2 electron followed the gradient poorly.", "The remaining notes are on the crystal's structure and ground state.", "Its volume ends 9% smaller than in the measured structure from which it began. The calculation leaves out thermal and zero-point expansion."]}, "run_times": {"this_property": ["r²SCAN+rVV10 single point with electric field gradients (50 atoms, 90 k-points): 29 s on 16 vCPUs (Intel Xeon).", "r²SCAN+rVV10 single point (50 atoms, 90 k-points): 15 s on 16 vCPUs (AMD EPYC).", "Together these used 12 vCPU-minutes."]}}